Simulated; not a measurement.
{"formula": "NaBa4Sb3O12", "space_group": "Im-3m", "property": "the electronic and static permittivities, Born charges and optical vibrations at Γ", "method": {"name": "a repeat of the dielectric response, starting from the crystal as relaxed in r²SCAN", "program": "VASP 6.6.1", "run_in": "r²SCAN", "the_first_calculation_was_run_in": "r²SCAN", "as_run": ["VASP calculated the response to a field from finite fields, and the vibrations at Γ from displacements in r²SCAN, for the crystal as our DFT code relaxed it."], "by_quantity": ["birefringence: r²SCAN, of the electrons alone, at long wavelengths; in size", "refractive index: r²SCAN, of the electrons alone, at long wavelengths"], "the_first_calculation_in_general": "Perturbation theory gives the electronic permittivity and, except in most magnets, the Born charges. Where it can't take the ground state's functional, another stands in. Harmonic vibrations give the ions' part. Against measurements, r²SCAN's electronic permittivity was typically 5% off (HSE06's 2%), at worst 31% high or 66% low, and the top frequency 3%. Across 120 crystals, r²SCAN's static permittivity was typically 4% off below 20, and 21% above. Our DFT code gives the electrons' response and force constants. A repeat uses VASP. Our own scripts take slopes where runs give only forces or Berry phases, impose symmetry and sum rules, find the modes, and apply Gonze and Lee's formulas.", "caveats": ["VASP's response to a field is on a fixed k-mesh, and unlike our DFT code's has no test of its own error."]}, "notes": ["VASP calculated the response to a field from finite fields, and the vibrations at Γ from displacements in r²SCAN, for the crystal as our DFT code relaxed it.", "VASP's response to a field is on a fixed k-mesh, and unlike our DFT code's has no test of its own error. We set its finite fields up to 2.5 times as strong as those from which VASP warns of tunnelling."], "values": {"electronic_permittivity": 3.98, "static_permittivity": 22.7, "refractive_index": 1.994, "birefringence": 0, "lowest_optical_vibration_at_Γ_in_cm⁻¹": 63, "highest_vibration_at_Γ_without_the_longitudinal_shift_in_cm⁻¹": 757, "highest_vibration_at_Γ_with_the_longitudinal_shift_in_cm⁻¹": 780}, "structure": {"cell": {"a": 8.3}, "sites": [["Na", "2a", 0, 0, 0], ["Ba", "8c", 0.25, 0.25, 0.25], ["Sb", "6b", 0, 0.5, 0.5], ["O", "12d", 0.25, 0, 0.5], ["O", "12e", 0.2724, 0, 0]], "relaxed_in": "r²SCAN", "starting_structure": "a measured one from the Crystallography Open Database"}, "notes_on_the_results": {"notes": ["Electronic permittivity ε∞, with the ions held: 3.98. Well below the gap and above the vibrations, the mean gives a refractive index of 1.994.", "Born charges in e, as means over directions: Na +1.21, Ba +2.74 (principal values +2.32, +2.95 and +2.95), Sb +4.85 (principal values +3.37, +5.59 and +5.59), O1 −2.45 (principal values −3.90, −1.72 and −1.72), O2 −2.01.", "Static permittivity, with the ions free and the cell held: 22.7. Of the 18.7 that the ions add to the mean, 7.92 comes from the vibration at 212 cm⁻¹ (kinetic energy 77% O and 22% Sb), 4.08 from that at 131 cm⁻¹ (56% Ba, 28% Sb and 15% O) and 2.25 from that at 95 cm⁻¹ (87% Ba). The polar vibrations' mean frequency, weighted by what each adds and taken over inverse squares, is 156 cm⁻¹.", "Optical vibrations at Γ, without the longitudinal shift, run from 63 to 757 cm⁻¹, and number 57. The lowest one's kinetic energy is 100% Ba, and the highest one's 84% O and 16% Sb. With the field that a long polar wave brings, the highest frequency in any direction is 780 cm⁻¹."]}, "run_times": {"this_calculation": ["VASP, r²SCAN finite-field permittivity and Born charges with their ground state (20 atoms, 4×4×4 k-mesh): 2.5 h on 16 vCPUs (AMD EPYC).", "VASP, r²SCAN forces in one displaced cell for Γ phonons, 16 runs (20 atoms, 4×4×4 k-mesh): 3.1 to 8.3 min each on 16 vCPUs, summing to 84 min.", "Together these used 63 vCPU-hours."]}}